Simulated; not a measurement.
{"formula": "Pb3ZrTi2O9", "space_group": "Cm", "property": "band gap", "method": {"name": "HSE06, without phonons or spin–orbit coupling, but for the values that name the coupling", "program": "dft", "known_error": "In our tests on 25 oxides of early transition metals to which it gave 2 to 4 eV, HSE06 missed the measured gap, mostly an edge of absorption, by 0.4 eV on average, and was usually too wide."}, "notes": ["The change that spin–orbit coupling makes to the gap is from HSE06 made self-consistent with it.", "Coordinates of k are in the reciprocal axes of the conventional cell."], "values": {"band_gap_eV": 3.38, "gap_type": "indirect", "valence_top_at": "zone-boundary point k = (0.5, 0.5, −0.5)", "conduction_bottom_at": "Γ", "least_direct_gap_eV": 4.0, "least_direct_gap_at": "zone-boundary point k = (0.5, 0.5, −0.5)", "band_gap_with_spin_orbit_eV": 3.29, "least_direct_gap_with_spin_orbit_eV": 3.71}, "structure": {"cell": {"a": 10.276, "b": 5.604, "c": 7.035, "beta": 94.12}, "sites": [["Pb", "2a", 0, 0, 0], ["Pb", "2a", 0.3231, 0, 0.6337], ["Pb", "2a", 0.6577, 0, 0.3081], ["Zr", "2a", 0.6818, 0, 0.8039], ["Ti", "2a", 0.0066, 0, 0.4733], ["Ti", "2a", 0.3522, 0, 0.1323], ["O", "2a", 0.2168, 0, 0.275], ["O", "2a", 0.5385, 0, 0.9697], ["O", "2a", 0.8699, 0, 0.6121], ["O", "4b", 0.1232, 0.2377, 0.6052], ["O", "4b", 0.2997, 0.2449, 0.9496], ["O", "4b", 0.4615, 0.2527, 0.2828]], "relaxed_in": "r²SCAN", "starting_structure": "a calculated one from the Alexandria database"}, "ground_state": {"method": "r²SCAN", "program": "dft", "energy_above_hull_meV_per_atom": 20, "band_gap_eV": 2.49, "band_gap_with_spin_orbit_eV": 2.46, "magnetic_order": "none"}, "run_times": {"this_property": ["HSE06 single point with band energies, 2 runs (15 atoms): 16 s (18 k-points, bands at 2 k-points) and 38 s (48 k-points, bands at 4 k-points) on 16 vCPUs (AMD EPYC).", "HSE06+SOC single point with band energies (15 atoms, 18 k-points, bands at 2 k-points): 2.6 min on 16 vCPUs (AMD EPYC).", "Together these used 55 vCPU-minutes."]}}